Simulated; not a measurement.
{"formula": "K2UGeO6", "space_group": "P4_2/m", "property": "Seebeck coefficient against doping and temperature", "of": {"carriers": "holes"}, "method": {"name": "Boltzmann equation at a constant relaxation time, on r²SCAN's bands with spin–orbit coupling", "program": "The DFT code and BoltzTraP2 26.3.1", "known_error": "In our only tests with gaps over 1 eV in r²SCAN, on three oxides and TiCoSb, whose gaps reach 2.2 eV, it fell short of all 14 measured coefficients, typically by a third. Our checks add no k-points between the lines that a note describes, so a value can occasionally be off by several times what they show, above all where many bands cross near an edge, as in a supercell."}, "notes": ["Each mass is that of one parabolic band with as many holes and the same conductivity or Seebeck coefficient.", "The values without an axis are for grains of all orientations side by side.", "While one sign of carrier conducts, the coefficient depends on how the relaxation time changes with energy, and not on its length. The second set of values has scattering in proportion to the density of states, which in doped crystals missed measurements by more, nearly always falling short, and sometimes had the wrong sign.", "The highest power factor is sought among the dopings of 10¹⁷ to 10²¹ per cm³ that give the coefficient the carriers' own sign, and leave the Fermi level within 0.5 eV of the gap.", "Doping only moves the Fermi level in the static crystal's bands, which is crude at 10²¹ per cm³. Phonon drag and polarons are left out, and whether the crystal can be so doped or so heated isn't calculated.", "The remaining notes are on the crystal's structure and ground state.", "Where empty 5f levels set the gap, that in r²SCAN can be far narrower than a hybrid functional's, and we haven't tested it against measurement.", "With spin–orbit coupling a gap in r²SCAN is usually too narrow, so it needn't be nearer the real one than the gap without."], "caution": "Some of these results are doubtful; see the notes after them.", "structure": {"cell": {"a": 5.772, "c": 9.747}, "sites": [["K", "2c", 0, 0.5, 0], ["K", "2e", 0, 0, 0.25], ["U", "2d", 0, 0.5, 0.5], ["Ge", "2f", 0.5, 0.5, 0.25], ["O", "4j", 0.2056, 0.1197, 0], ["O", "8k", 0.2657, 0.3852, 0.3447]], "relaxed_in": "r²SCAN", "starting_structure": "a calculated one from the Open Quantum Materials Database"}, "values": {"net_doping_per_cm3": [1e+18, 1e+19, 1e+20, 1e+21], "seebeck_coefficient_microvolt_per_K": {"300 K": [660, 462, 268, 103], "600 K": [742, 544, 346, 155], "900 K": [775, 577, 378, 180]}, "seebeck_coefficient_with_scattering_by_density_of_states_microvolt_per_K": {"300 K": [606, 408, 214, 53], "600 K": [692, 493, 296, 110], "900 K": [737, 539, 341, 147]}, "seebeck_coefficient_by_axis_microvolt_per_K": {"a": {"300 K": [664, 466, 272, 105], "600 K": [744, 545, 348, 156], "900 K": [775, 576, 378, 179]}, "c": {"300 K": [623, 424, 229, 80], "600 K": [720, 522, 326, 146], "900 K": [779, 580, 383, 195]}}, "conductivity_over_relaxation_time_1e18_per_ohm_m_s": {"300 K": [0.0062, 0.062, 0.6, 4.8], "600 K": [0.0043, 0.043, 0.42, 3.6], "900 K": [0.0031, 0.031, 0.31, 2.7]}, "conductivity_over_relaxation_time_by_axis_1e18_per_ohm_m_s": {"a": {"300 K": [0.0085, 0.085, 0.82, 6.8], "600 K": [0.006, 0.06, 0.59, 5.1], "900 K": [0.0044, 0.044, 0.43, 3.8]}, "c": {"300 K": [0.0017, 0.017, 0.16, 0.9], "600 K": [0.00092, 0.0092, 0.089, 0.68], "900 K": [0.00064, 0.0064, 0.063, 0.54]}}, "fermi_level_below_the_valence_band_top_eV": {"300 K": [-0.14, -0.08, -0.02, 0.07], "600 K": [-0.34, -0.22, -0.1, 0.04], "900 K": [-0.56, -0.38, -0.2, -0.01]}, "conductivity_mass_in_electron_masses": {"300 K": [4.5, 4.5, 4.7, 5.9], "600 K": [6.5, 6.6, 6.7, 7.8], "900 K": [9.0, 9.0, 9.1, 10]}, "seebeck_mass_in_electron_masses": {"300 K": [3.6, 3.6, 3.7, 3.7], "600 K": [3.4, 3.4, 3.4, 3.2], "900 K": [3.0, 2.9, 2.9, 2.7]}, "highest_power_factor_over_relaxation_time_1e10_W_per_m_K2_s": {"300 K": 5.8, "600 K": 9.0, "900 K": 8.9}, "doping_at_that_power_factor_per_cm3": {"300 K": 4e+20, "600 K": 7e+20, "900 K": 9e+20}, "seebeck_coefficient_at_that_power_factor_microvolt_per_K": {"300 K": 157, "600 K": 183, "900 K": 194}, "gap_of_these_bands_eV": 2.28}, "ground_state": {"method": "r²SCAN", "program": "dft", "energy_above_hull_meV_per_atom": 0, "magnetic_order": "none"}, "notes_on_the_results": {"notes": ["Those differ slightly, which adds to the error of any difference between the runs, and can by itself fail a check.", "The bands have a gap of 2.28 eV, against a gap of 2.55 eV without spin–orbit coupling. r²SCAN puts empty f bands too low and filled ones too high, so these results would be unreliable if the narrow f bands of U lay near a band edge, which this calculation doesn't tell.", "Within 0.3 eV of their top, the valence bands have maxima at Γ (one valley) and at Z (one valley, 0.05 eV lower). Valleys with a barrier of under 15 meV between them count as one. Where two bands cross, the interpolation can make the crossing look like a valley.", "The sums count the calculated bands' states within 1.2 eV of the band edges, with BoltzTraP2's limit on the Fermi function's argument (fd._FD_XMAX) set to 60. For the second set, our script finds the mean squared velocity at each energy in bins of 0.005 meV, on up to eight randomly shifted k-meshes.", "BoltzTraP2 interpolated the bands from 180 k-points that symmetry leaves distinct, and misses further points near the edges by about 1 meV. The crystal's lattice planes lie up to 9.7 Å apart, so each k-point near a band edge was put on a line of 16 across the zone, at right angles to those planes. As a check, the sums were repeated with lines of half as many, and with a Fourier series that is smoother from one line to the next, each time with other random shifts. That changes the given tables of Seebeck coefficients and conductivities by 5% or less, with a coefficient's size taken as at least 86 μV/K and at most 500."]}, "run_times": {"this_property": ["r²SCAN+SOC single point with band energies, 2 runs (20 atoms, 36 k-points): 12 s (bands at 28 k-points) and 25 s (bands at 46 k-points) on 16 vCPUs (AMD EPYC).", "r²SCAN+SOC single point with band energies (20 atoms, 36 k-points, bands at 152 k-points): 7.0 min on 16 vCPUs (Intel Xeon).", "BoltzTraP2, band interpolation and Boltzmann transport, 3 runs (20 atoms, 16 bands): from 21 s (180 irreducible k-points) to 27 s (100 irreducible k-points) on 4 vCPUs, summing to 72 s.", "BoltzTraP2, band interpolation and search for valleys (20 atoms, 16 bands, 34 irreducible k-points): 2 s on 4 vCPUs (Intel Xeon).", "Together these used 2.1 vCPU-hours."]}}